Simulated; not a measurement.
{"formula": "BaMg2OsH8", "space_group": "P4_2/mmc", "property": "electronic permittivity and Born charges", "method": {"name": "HSE06 perturbation theory, with the ions held, on the structure from r²SCAN", "program": "dft", "known_error": "In our tests of HSE06 on 19 crystals without moments, the electronic permittivity was typically 2% from the measured one, and at worst 35% too low."}, "notes": ["The indices and the reflectance, at normal incidence, hold well below the gap and above the vibrations, and the polarisability is by Clausius and Mossotti's relation. A single permittivity is a mean over directions, and the single index and the reflectance follow from the mean electronic permittivity. The principal indices are listed lowest first, and the birefringence is their spread.", "Tensors have x along a and y in the plane of a and b, and a Born tensor is that of the atom at its site's listed position, with a row for each direction of the field. An element's sites are numbered in the structure's order.", "The structure's stability wasn't tested in HSE06.", "The values leave out spin–orbit coupling.", "The remaining notes are on the crystal's structure and ground state.", "The gap in r²SCAN is typically 20 to 30% too narrow, by our tests."], "structure": {"cell": {"a": 4.964, "c": 10.809}, "sites": [["Ba", "2c", 0, 0.5, 0], ["Mg", "4i", 0, 0.5, 0.3604], ["Os", "2e", 0, 0, 0.25], ["H", "4g", 0, 0, 0.0936], ["H", "4k", 0.2498, 0.5, 0.5], ["H", "8n", 0.2436, 0.2436, 0.25]], "relaxed_in": "r²SCAN", "starting_structure": "a measured one from the Crystallography Open Database"}, "values": {"electronic_permittivity": 4.14, "refractive_index": 2.04, "principal_refractive_indices": [2.006, 2.006, 2.093], "birefringence": 0.087, "reflectance_below_the_gap": 0.116, "electronic_polarisability_Å3_per_formula_unit": 16.3, "electronic_permittivity_tensor": [[4.02, 0, 0], [0, 4.02, 0], [0, 0, 4.38]], "born_charges_e": [{"site": "Ba", "mean": 2.58, "tensor": [[2.17, 0, 0], [0, 3.03, 0], [0, 0, 2.56]]}, {"site": "Mg", "mean": 1.84, "tensor": [[1.16, 0, 0], [0, 2.45, 0], [0, 0, 1.91]]}, {"site": "Os", "mean": -3.03, "tensor": [[-3.01, 0, 0], [0, -3.01, 0], [0, 0, -3.08]]}, {"site": "H1", "mean": -0.27, "tensor": [[0.19, 0, 0], [0, 0.03, 0], [0, 0, -1.03]]}, {"site": "H2", "mean": -0.97, "tensor": [[-0.88, 0, 0], [0, -1.05, 0], [0, 0, -0.99]]}, {"site": "H3", "mean": -0.19, "tensor": [[-0.37, -0.44, 0.01], [-0.44, -0.37, -0.01], [0, 0, 0.19]]}]}, "ground_state": {"method": "r²SCAN", "program": "dft", "energy_above_hull_meV_per_atom": 0, "magnetic_order": "none"}, "run_times": {"this_property": ["HSE06 single point (24 atoms, 16 k-points): 10 s on 16 vCPUs (AMD EPYC).", "HSE06 DFPT permittivity and Born charges with their ground state (24 atoms, 16 k-points, further k-points of its own for the field's response): 42 s on 16 vCPUs (AMD EPYC).", "Together these used 14 vCPU-minutes."]}}